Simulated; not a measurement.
{"formula": "ZrO2", "space_group": "Pnma", "property": "phonon spectrum", "method": {"name": "harmonic phonons by finite displacements in r²SCAN", "program": "The DFT code for the forces and phonopy 4.13 for the interpolation, with our own scripts for the force constants and sums", "known_error": "In our tests of r²SCAN on insulators without moments, the highest optical frequency at Γ, without any longitudinal shift, was typically 1.3% from the measured one (91 crystals) and the entropy at 298 K 1.2% (62), with nine in ten within about 6 and 4%, but one soft polar mode was 30% too low."}, "notes": ["The force constants are from frozen waves at 10 distinct wavevectors, on a superlattice that is at least 10 Å across.", "The LO–TO splitting is from Born charges and ε∞ found by perturbation theory with r²SCAN.", "The optical frequencies at Γ are without the shift of the longitudinal modes.", "The sums over the modes are given whether or not the crystal survives to each temperature, and leave out anharmonicity and thermal expansion.", "An instability between the calculated wavevectors could be missed, as could a weak one to a uniform strain.", "The Debye temperature is that of a Debye spectrum with the same mean frequency, and can lie far from the usual one, which rests on the sound waves.", "The dispersion's lines are in the reciprocal axes of the conventional cell, and run from Γ up to the wave that doubles the primitive cell. A point with * is interpolated, which is least sure for the lowest branches, and can make a real mode imaginary. At ζ = 0 the longitudinal modes have their shift for that direction.", "Wavevectors q are in the reciprocal axes of the conventional cell.", "The remaining notes are on the crystal's structure and ground state.", "The gap in r²SCAN is typically 20 to 30% too narrow, by our tests."], "structure": {"cell": {"a": 10.593, "b": 3.491, "c": 3.836}, "sites": [["Zr", "4c", 0.134, 0.25, 0.086], ["O", "4c", 0.2173, 0.25, 0.595], ["O", "4c", 0.4604, 0.25, 0.7077]], "relaxed_in": "r²SCAN", "starting_structure": "a calculated one from the Open Quantum Materials Database"}, "values": {"has_imaginary_modes": false, "highest_frequency_cm-1": 736, "optical_frequencies_at_gamma_cm-1": [61, 86, 135, 142, 158, 170, 209, 212, 216, 219, 294, 315, 325, 337, 365, 402, 410, 436, 439, 445, 452, 458, 463, 493, 529, 565, 606, 623, 632, 632, 635, 636, 689], "highest_longitudinal_frequency_at_gamma_cm-1": 736, "frequencies_at_zone_boundary_cm-1": {"q = (1/2, 0, 0)": [39, 39, 55, 55, 116, 116, 149, 149, 158, 158, 211, 211, 283, 283, 320, 320, 372, 372, 406, 406, 442, 442, 461, 461, 483, 483, 548, 548, 603, 603, 631, 631, 632, 632, 691, 691], "q = (0, 0, 1/2)": [97, 97, 130, 130, 155, 155, 177, 177, 265, 265, 286, 286, 320, 320, 322, 322, 330, 330, 367, 367, 414, 414, 453, 453, 484, 484, 522, 522, 556, 556, 620, 620, 681, 681, 696, 696], "q = (1/2, 0, 1/2)": [97, 97, 123, 123, 155, 155, 214, 214, 235, 235, 276, 276, 321, 321, 328, 328, 343, 343, 362, 362, 423, 423, 437, 437, 484, 484, 530, 530, 553, 553, 620, 620, 682, 682, 695, 695], "q = (0, 1/2, 0)": [143, 143, 147, 147, 170, 170, 181, 181, 241, 241, 257, 257, 307, 307, 350, 350, 370, 370, 379, 379, 435, 435, 445, 445, 511, 511, 522, 522, 545, 545, 545, 545, 686, 686, 695, 695], "q = (1/2, 1/2, 0)": [146, 146, 146, 146, 177, 177, 177, 177, 250, 250, 250, 250, 323, 323, 323, 323, 378, 378, 378, 378, 439, 439, 439, 439, 518, 518, 518, 518, 545, 545, 545, 545, 691, 691, 691, 691], "q = (0, 1/2, 1/2)": [147, 147, 151, 151, 214, 214, 220, 220, 222, 222, 271, 271, 283, 283, 295, 295, 343, 343, 358, 358, 427, 427, 435, 435, 473, 473, 519, 519, 565, 565, 584, 584, 704, 704, 715, 715], "q = (1/2, 1/2, 1/2)": [150, 150, 150, 150, 210, 210, 210, 210, 256, 256, 256, 256, 286, 286, 286, 286, 352, 352, 352, 352, 424, 424, 424, 424, 502, 502, 502, 502, 574, 574, 574, 574, 710, 710, 710, 710]}, "dispersion_cm-1": {"(ζ, 0, 0)": {"ζ = 0": [0, 0, 0, 61, 86, 135, 142, 158, 170, 209, 212, 216, 219, 294, 315, 328, 337, 402, 410, 436, 439, 445, 452, 458, 463, 493, 529, 565, 601, 606, 625, 632, 632, 636, 689, 692], "ζ = 1/4*": [20, 29, 52, 61, 76, 140, 147, 156, 163, 175, 210, 212, 256, 295, 317, 323, 346, 403, 408, 409, 440, 444, 459, 462, 469, 491, 535, 560, 602, 605, 627, 632, 632, 634, 690, 692], "ζ = 1/2": [39, 39, 55, 55, 116, 116, 149, 149, 158, 158, 211, 211, 283, 283, 320, 320, 372, 372, 406, 406, 442, 442, 461, 461, 483, 483, 548, 548, 603, 603, 631, 631, 632, 632, 691, 691]}, "(0, ζ, 0)": {"ζ = 0": [0, 0, 0, 61, 86, 135, 142, 158, 170, 212, 216, 219, 294, 294, 315, 325, 337, 365, 402, 410, 436, 439, 445, 452, 463, 493, 529, 565, 606, 623, 632, 632, 635, 636, 689, 736], "ζ = 1/4*": [97, 102, 112, 137, 149, 153, 169, 172, 210, 215, 244, 271, 275, 295, 331, 349, 351, 355, 362, 393, 432, 448, 456, 459, 481, 484, 535, 544, 546, 550, 600, 604, 660, 683, 713, 720], "ζ = 1/2": [143, 143, 147, 147, 170, 170, 181, 181, 241, 241, 257, 257, 307, 307, 350, 350, 370, 370, 379, 379, 435, 435, 445, 445, 511, 511, 522, 522, 545, 545, 545, 545, 686, 686, 695, 695]}, "(0, 0, ζ)": {"ζ = 0": [0, 0, 0, 61, 86, 135, 142, 158, 170, 209, 212, 216, 219, 294, 322, 325, 337, 365, 402, 410, 439, 440, 445, 458, 463, 493, 529, 565, 606, 623, 632, 632, 635, 636, 689, 733], "ζ = 1/4*": [61, 62, 94, 123, 146, 153, 159, 174, 217, 240, 241, 242, 248, 281, 330, 335, 355, 356, 383, 390, 411, 440, 465, 468, 475, 483, 501, 534, 561, 564, 625, 628, 675, 683, 699, 718], "ζ = 1/2": [97, 97, 130, 130, 155, 155, 177, 177, 265, 265, 286, 286, 320, 320, 322, 322, 330, 330, 367, 367, 414, 414, 453, 453, 484, 484, 522, 522, 556, 556, 620, 620, 681, 681, 696, 696]}}, "density_of_states": {"bin_width_cm-1": 40, "percent_of_modes": [0, 1, 4, 8, 7, 6, 8, 6, 8, 8, 6, 5, 7, 7, 6, 2, 1, 9, 1]}, "mean_frequency_cm-1": 381, "mean_frequency_by_element_cm-1": {"Zr": 231, "O": 456}, "debye_temperature_of_the_mean_frequency_K": 731, "widest_gap_cm-1": 0, "zero_point_energy_meV_per_atom": 70.8, "vibrational_free_energy_meV_per_atom": {"50 K": 71, "100 K": 70, "200 K": 63, "298 K": 49, "600 K": -29, "1000 K": -187}, "vibrational_entropy_J_per_K_mol_atoms": {"50 K": 0.7, "100 K": 3.3, "200 K": 10.3, "298 K": 16.9, "600 K": 31.7, "1000 K": 43.8}, "isochoric_heat_capacity_J_per_K_mol_atoms": {"50 K": 1.8, "100 K": 6.4, "200 K": 14.2, "298 K": 18.6, "600 K": 23.0, "1000 K": 24.2}, "isochoric_specific_heat_at_298_K_J_per_g_K": 0.452, "mean_on_site_force_constant_N_per_m": {"Zr": 368, "O": 219}, "rms_displacement_along_one_axis_at_298_K_Å": {"Zr": 0.058, "O": 0.072}, "rms_displacement_along_one_axis_at_0_K_Å": {"Zr": 0.032, "O": 0.053}, "rms_displacement_by_axis_at_298_K_Å": {"Zr": {"a": 0.057, "b": 0.06, "c": 0.058}, "O": {"a": 0.07, "b": 0.074, "c": 0.073}}}, "measured": ["Measured on ZrO2 (baddeleyite, P21/c): heat capacity 56.1 J/(mol K) (298 K).", "Measured on ZrO2 (phase not stated): heat capacity 55.5 J/(mol K) (293 K).", "Measured on ZrO2 (phase not stated): heat capacity 56.1 J/(mol K) (300 K, tabulated as constant-volume specific heat).", "Measured on ZrO2 (monoclinic, P21/c): highest zone-centre phonon 753 cm⁻¹ (powder, Raman spectroscopy).", "Measured on ZrO2 (monoclinic, P21/c): highest zone-centre phonon 757 cm⁻¹ (highest Raman-active mode, Raman spectroscopy).", "Measured on ZrO2 (phase not stated): standard entropy 50.36 J/(mol K) (298 K).", "Measured on ZrO2 (baddeleyite, P21/c): standard entropy 50.36 J/(mol K) (298.15 K).", "Measured on ZrO2 (baddeleyite, P21/c): standard entropy 50.3 J/(mol K) (298 K).", "Measured on ZrO2 (fluorite, Fm-3m): zone-centre LO phonon 680 cm⁻¹."], "ground_state": {"method": "r²SCAN", "program": "dft", "energy_above_hull_meV_per_atom": 21, "magnetic_order": "none"}, "notes_on_the_results": {"notes": ["The zone's boundary is listed only where a wave doubles the cell. The softest mode there has 77% of its kinetic energy on Zr and 23% on O, and moves the atoms mostly along c.", "The spectrum has no gap wider than 6 cm⁻¹.", "The remaining notes are on the crystal's structure and ground state.", "The crystal lies 21 meV per atom above another structure of this formula, a measured one (COD 2300296) in space group P2_1/c."]}, "run_times": {"this_property": ["r²SCAN single point, 13 runs (12 atoms, 128 k-points): 16 to 33 s each on 4 vCPUs (Intel Xeon), summing to 5.8 min.", "r²SCAN single point, 56 runs: from 9 s (24 atoms, 64 k-points) to 34 s (48 atoms, 32 k-points) on 16 vCPUs, summing to 16 min.", "r²SCAN DFPT permittivity and Born charges with their ground state (12 atoms, 72 k-points, further k-points of its own for the field's response): 7 s on 16 vCPUs (Intel Xeon).", "phonopy, phonon spectrum and thermal properties from given force constants (12 atoms): 5 s on 4 vCPUs (Intel Xeon).", "phonopy, phonon density of states from given force constants (12 atoms): 2 s on 4 vCPUs (Intel Xeon).", "phonopy, phonon dispersion from given force constants (12 atoms): 1 s on 4 vCPUs (Intel Xeon).", "Together these used 4.8 vCPU-hours."]}}